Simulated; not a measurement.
{"formula": "Rb3NbF7", "space_group": "Cm", "property": "effective masses", "method": {"name": "r²SCAN without spin–orbit coupling or phonons, as the bare bands' conductivity masses, averaged over each edge's carriers at 300 K", "program": "The DFT code and BoltzTraP2 26.3.1"}, "notes": ["A carrier's mass is the harmonic mean over directions.", "The distance to the next band is the least at one k-point, among the states within 0.1 eV of the edge.", "A density-of-states mass is that of one band with both spins which would hold as many carriers.", "The moments are held in their order, which a real crystal may have lost at 300 K. Another order, even of nearly the same energy, can halve or double a heavy mass.", "Values are capped at 50 mₑ. A heavier mass is only rough, and the interpolation's noise can make it far too light.", "Coordinates of k are in the reciprocal axes of the conventional cell.", "The remaining notes are on the crystal's structure and ground state.", "r²SCAN can choose the wrong magnetic order, or give one to a crystal that really has none."], "caution": "Some of these results are doubtful; see the notes after them.", "structure": {"cell": {"a": 8.796, "b": 8.49, "c": 6.989, "beta": 124.41}, "sites": [["Rb", "2a", 0, 0, 0], ["Rb", "4b", 0.006, 0.2639, 0.5051], ["Nb", "2a", 0.4573, 0, 0.9703], ["F", "2a", 0.1727, 0, 0.7625], ["F", "2a", 0.3669, 0, 0.1831], ["F", "2a", 0.6288, 0, 0.8623], ["F", "4b", 0.135, 0.3372, 0.2052], ["F", "4b", 0.3817, 0.2082, 0.7853]], "relaxed_in": "r²SCAN", "starting_structure": "a calculated one from the Alexandria database"}, "values": {"electron_mass_mₑ": "over 50", "electron_masses_by_direction_mₑ": {"normal to the ab plane": "over 50", "along b": "over 50", "along a": "over 50"}, "electron_density_of_states_mass_mₑ": 23, "effective_density_of_conduction_states_at_300_K_per_cm3": 2.7e+21, "conduction_bottom_at": "zone-boundary point k = (0, 1, 0)", "distance_to_the_next_conduction_band_of_its_spin_eV": 1.11, "distance_to_the_conduction_bottom_of_the_other_spin_eV": 0.58, "hole_mass_mₑ": "over 50", "hole_masses_by_direction_mₑ": {"along b": 48, "at 4° from c": "over 50", "at 4° from the normal to the bc plane": "over 50"}, "hole_density_of_states_mass_mₑ": 19, "effective_density_of_valence_states_at_300_K_per_cm3": 2e+21, "valence_top_at": "zone-boundary point k = (0.5, 0.5, −0.5)", "distance_to_the_next_valence_band_of_its_spin_eV": "over 3", "distance_to_the_valence_top_of_the_other_spin_eV": "over 3"}, "ground_state": {"method": "r²SCAN", "program": "dft", "energy_above_hull_meV_per_atom": 21, "magnetic_order": "ferromagnetic", "kind_of_order_is_decided_in_this_method": false}, "notes_on_the_results": {"notes": ["The conduction band comes within 0.02 eV of its bottom at the zone-boundary point k = (0.5, 0.5, −0.5) too.", "Electrons, whose edge lies at the zone-boundary point k = (0, 1, 0): 74 mₑ normal to the ab plane, 150 along b and 580 along a, with a harmonic mean of 140. Their band comes within 0.02 eV of that edge at the zone-boundary point k = (0.5, 0.5, −0.5), where the gap counts as direct. Their density-of-states mass, that of one band with both spins which would hold as many carriers as all their valleys do, is 22.6 mₑ. At the edge's own wavevector, the next band of its spin lies 1.55 eV higher. Among the states within 0.1 eV of the edge, that vertical distance falls to about 1.11 eV. The other spin's edge lies about 0.58 eV higher.", "Holes, whose edge lies at the zone-boundary point k = (0.5, 0.5, −0.5): 47.5 mₑ along b, 98 at 4° from c and 260 at 4° from the normal to the bc plane, with a harmonic mean of 85. Their density-of-states mass, that of one band with both spins which would hold as many carriers as all their valleys do, is 18.6 mₑ. At the edge's own wavevector, the next band of its spin lies 5.02 eV lower. Among the states within 0.1 eV of the edge, that vertical distance falls to about 4.96 eV. The other spin's edge lies about 4.98 eV lower.", "The gap of these bands, 0.60 eV, is well under HSE06's, 2.19, so their edges may be other states than the real ones, or have other shapes.", "The remaining notes are on the crystal's structure and ground state.", "The magnetic order is undecided, since the lowest states are too close to rank with confidence.", "Without a U, the gap in r²SCAN of a compound with moments on an open d shell can be several times too narrow."], "on_the_method": {"known_error": "We have no test on magnets or on bands as narrow as its electrons' and holes', whose masses depend strongly on the functional, and whose real carriers often hop as small polarons."}}, "run_times": {"this_property": ["r²SCAN single point with band energies, 4 runs (11 atoms, 180 k-points, spin-polarised): from 18 s (bands at 72 k-points) to 33 s (bands at 320 k-points) on 16 vCPUs, summing to 99 s.", "BoltzTraP2, band interpolation and Boltzmann transport (11 atoms, 2 bands, 72 irreducible k-points): 3 s on 4 vCPUs (AMD EPYC).", "Together these used 27 vCPU-minutes."]}}